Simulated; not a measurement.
{"formula": "Ti4Mo3Pd", "space_group": "Pmmm", "property": "optical response and colour of a metal", "method": {"name": "r²SCAN", "program": "dft", "known_error": "In our tests on 21 metals, its reflectance near 633 nm missed the measured one by 4 percentage points in the median, but by 19 to 28 in copper, TiN and AuAl₂, and in an earlier test by 38 in VN."}, "notes": ["The spectrum is that of independent particles, without local fields or spin–orbit coupling. The free electrons' damping isn't calculated, but taken as 0.1 eV. The transitions between bands are smeared by 0.1 eV, and their lifetimes, which would smooth peaks and dips, are left out.", "A reflectance is a flat surface's at normal incidence, and the colour is that of its mirror reflection in daylight. They and ε are means over polarisations. The film is free-standing and has that mean ε, and the sunlight is AM1.5G. The sphere is far smaller than the wavelength, and a value for a range is a mean over photon energy.", "The lowest plasmon is taken as the first energy at which ε₁ rises through zero with an ε₂ under 2, or under 5 if that zero is sharp. The strongest peak of energy loss can lie far higher. Over 8 eV ε₁ often grazes zero, so the plasmon can be many eV wide, and another zero could have counted. Its energy hasn't been tested against measurement."], "structure": {"cell": {"a": 3.156, "b": 4.533, "c": 8.725}, "sites": [["Ti", "1a", 0, 0, 0], ["Ti", "1c", 0, 0, 0.5], ["Ti", "2r", 0, 0.5, 0.2451], ["Mo", "1f", 0.5, 0.5, 0], ["Mo", "2s", 0.5, 0, 0.2528], ["Pd", "1h", 0.5, 0.5, 0.5]], "relaxed_in": "r²SCAN", "starting_structure": "a calculated one from the Alexandria database"}, "values": {"unscreened_plasma_energy_of_free_electrons_eV": 5.44, "least_unscreened_plasma_energy_over_polarisations_eV": 4.26, "polarisation_of_plasmon_and_onset": "along a", "lowest_plasmon_eV": 10.75, "interband_onset_eV": null, "reflectance_percent": {"450 nm": 54, "550 nm": 57, "633 nm": 60, "650 nm": 60}, "permittivity_at_633_nm": {"ε1": -4.4, "ε2": 24}, "interband_ε2": {"0.5 eV": 109, "0.75 eV": 58, "1 eV": 44, "1.25 eV": 34, "1.5 eV": 26, "2 eV": 23, "3 eV": 18, "5 eV": 11}, "plasmonic_quality_−ε1/ε2_at_633_nm": 0.18, "colour_CIELAB": {"L*": 80, "a*": 1, "b*": 3, "C*": 3}, "sunlight_absorbed_by_an_opaque_piece_percent": 34, "daylight_through_a_10_nm_film_percent": 20, "width_of_hyperbolic_range_eV": 0.0, "absorption_of_a_small_sphere_in_water_um2_per_um3": {"400 to 700 nm": 13, "700 to 1350 nm": 4.2}, "mean_interband_ε2_from_800_to_2500_nm": 49}, "ground_state": {"method": "r²SCAN", "program": "dft", "energy_above_hull_meV_per_atom": 53, "magnetic_order": "none"}, "notes_on_the_results": {"notes": ["The free electrons' plasma energy is 5.44 eV (6.5 along a, 5.3 along b and 4.3 along c). The plasmon is given for light polarised along a, where the crystal conducts best. That polarisation's ε₁ first rises through zero at 3.30 eV, but with an ε₂ of 16 that is too damped to count as a plasmon. The lowest zero that is sharp, or has little loss, is the plasmon at 10.75 eV.", "Up to 8 eV, the mean ε₂ of the transitions between bands has a local peak of 22 at 3.8 eV. For light polarised along a, the ε₂ of the transitions between bands is already over 1 at 0.3 eV, the lowest energy that is looked at, so no onset is given. A clear window, in which it stays under 1 just above the plasmon, is looked for only where the plasmon lies under 5 eV.", "At 633 nm, depending on the polarisation, it reflects 61% along a, 58% along b and 61% along c, a contrast of 4 points by the unrounded values.", "The absorption of a small sphere of it in water has no strong, clear peak between 0.5 and 5 eV, but rises to 40 μm² per μm³ by 5 eV. The sphere's plasmon needs ε₁ near −3.5 and a small ε₂.", "From 2.16 eV to 3.30 eV, ε₁ is negative for one polarisation and positive for another, and that is the widest of several such stretches. But to count as hyperbolic it has to be larger in size than ε₂ in both, and no such range is 0.05 eV wide. Within that stretch it comes nearest at 3.11 eV, where ε is −1.8 + 16i along a, 2.0 + 18i along b and 0.29 + 21i along c."]}, "run_times": {"this_property": ["r²SCAN single point with independent-particle optics (8 atoms, 504 k-points, 252-point k-mesh for the optics, 136 bands, k·p interpolation between the k-points): 1.8 min on 4 vCPUs (AMD EPYC)."]}}